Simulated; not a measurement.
{"material": "amorphous SiO₂/largely crystalline HfO₂ with an oxide layer of 75% B and 25% Hg", "family": "dipole layers between amorphous silica and largely crystalline hafnia", "design": {"dopant": "Hg", "codopant": "B", "share": 75}, "added_cations_1e14_per_cm2": {"B": 5.44, "Hg": 1.81}, "method": "Learned potentials made this structure. NEP89 quenched the two films, and PET-MAD relaxed them, and then, with every mass set to 25 u, melted the middle of the stack at 5000 K, held it at 3200 K for 4.5 ps, cooled it to 1400 K in 9 ps and then to 100 K, and relaxed it. r²SCAN at 500 eV (PAW, Γ point, dipole correction) then relaxed it for up to 12 steps, towards 0.12 eV/Å. Atoms tagged 0 stayed where the potentials put them, and those tagged 2 moved as one body. The undoped stacks' and crystalline oxides' values were calculated beforehand in the DFT code, with the same PAW files. A threshold shift is the vacuum step of a blank, which is the same stack with a layer of HfO₂, less this stack's.", "check_against_measurements": "This method missed its check: for six elements, differences between mean shifts were 0.32 V off, where 0.25 was allowed and predicting no change gives 0.44. That supports a large change's direction, and not its size. The other quantities are unchecked. No measured shift was compared for B. No measured shift was compared for Hg.", "limits": "There is no silicon channel, gate metal or fixed charge, and the layer was put at the interface by hand. The potentials have no explicit long-range electrostatics. PET-MAD's energies favour large dipoles more than r²SCAN's do, so it probably exaggerates differences between layers. The slab's free faces can set its gap. The melt's height is fixed by an assumed volume for each oxide, which the added thickness mostly repeats.", "note": "This is one small glass. Its step scatters from glass to glass by 0.6 to 1.2 V, depending on the layer, so only the mean of many is a prediction. A state's shares are as the DFT code divides it among the atoms, and another division would give other shares.", "zero_of_the_shifts": "The blank only adds HfO₂ to HfO₂, which should shift nothing, yet its vacuum step lies 0.26 ± 0.05 V from that of the stack with no layer, for an unknown cause. So the zero of these shifts is unsure by about that much, and those from the blank were mostly more negative than the measured ones.", "threshold_shift_of_all_cells_V": {"mean": -0.563, "standard_error": 0.1, "cells": 96, "mean_from_the_stack_with_no_layer": -0.303}, "left_out_of_the_mean_because": "the gap was under 0.2 eV", "r2SCAN": {"vacuum_step_hafnia_less_silica_eV": -0.093, "slab_gap_eV": 0.025, "highest_filled_state_shares": {"O": 0.94, "Si": 0.0, "Hf": 0.04, "Hg": 0.01, "B": 0.01}, "lowest_empty_state_shares": {"O": 0.49, "Si": 0.02, "Hf": 0.0, "Hg": 0.48, "B": 0.01}, "threshold_shift_V": -1.466, "largest_force_left_eV_per_angstrom": 0.088, "dopants": {"B": {"effective_coordination_number": 3.07, "oxygen_bond_angstrom": 1.389, "share_of_its_oxygens_on_Si": 0.19, "share_of_its_oxygens_on_Hf": 0.62}, "Hg": {"effective_coordination_number": 2.71, "oxygen_bond_angstrom": 2.273, "share_of_its_oxygens_on_Si": 0.8, "share_of_its_oxygens_on_Hf": 0.2}}, "Si_O_Si_bridges": 45, "oxygens_on_one_Si": 6, "O_O_bonds": 0}, "structure_from_the_learned_potentials": {"cell_angstrom": [10.5, 10.5, 29.0], "elements": "O O Si O O O O Si Si O O Si O O O Si O O Si Si Si O O Si O O O Si O O Si Si O O O O O Si Si O O O Si Si O O Si O O Si O O O O O O O O O Si O Si Si O O O O Si Si O O Si O Hf O Hf O Hf Hf O O Hf Hf O O O O Hf O O O O O O O Hf O Hf O Hf O Hf O O Hf O O Hf O O O Hf O Hf O O O O O Hf O O O Hf O O O O Hf Hf O Hf Hf Hf O O O Hf O O O O O Hf Hg B O B B O O O O O O O Hg O O B O B B", "tags": "0111010001010011100100100000110011000100101011101110101000011010111101111122111211212222112221121111121221112222222211111211121212211212222112221111111111111111111", "positions_angstrom": [[2.293, 9.936, 7.319], [7.729, 0.638, 10.186], [4.152, 8.984, 14.51], [3.143, 4.593, 11.246], [10.026, 10.475, 7.524], [7.046, 6.753, 13.518], [7.614, 9.796, 6.215], [3.198, 8.731, 6.725], [0.568, 2.601, 8.792], [2.979, 0.988, 12.082], [9.346, 1.275, 5.427], [1.996, 0.171, 13.085], [1.461, 1.271, 8.8], [9.196, 4.045, 5.559], [4.848, 2.796, 12.172], [6.76, 6.185, 9.922], [4.618, 7.916, 13.342], [6.15, 9.936, 8.371], [1.002, 10.329, 8.219], [8.049, 4.346, 11.917], [3.392, 6.002, 7.601], [3.493, 7.612, 7.877], [7.533, 4.422, 13.418], [0.441, 7.893, 5.924], [5.853, 1.203, 6.409], [0.282, 7.858, 7.566], [1.754, 5.787, 7.667], [6.083, 5.442, 6.866], [8.186, 6.958, 9.854], [5.154, 0.457, 10.721], [0.398, 6.431, 8.376], [9.341, 2.633, 6.348], [7.038, 4.73, 10.637], [3.641, 2.431, 9.917], [2.081, 8.043, 5.652], [0.166, 2.857, 7.25], [4.703, 9.292, 6.243], [3.046, 3.921, 9.773], [6.062, 10.117, 6.754], [10.09, 9.16, 5.343], [9.363, 9.403, 16.379], [6.029, 2.026, 8.87], [3.995, 4.136, 12.59], [9.2, 10.286, 6.119], [0.738, 9.456, 9.583], [1.47, 3.792, 9.39], [0.122, 9.548, 11.095], [9.614, 5.577, 7.781], [9.895, 0.468, 11.353], [4.165, 1.645, 11.249], [9.704, 2.419, 9.604], [6.267, 6.156, 8.309], [6.539, 5.281, 15.433], [4.55, 5.86, 6.4], [1.338, 9.519, 12.13], [10.116, 6.56, 5.413], [7.469, 5.895, 6.093], [5.995, 3.833, 6.87], [8.076, 2.392, 7.328], [6.263, 0.58, 9.551], [2.778, 9.739, 14.114], [9.087, 5.544, 6.204], [8.92, 1.59, 10.742], [3.85, 4.76, 8.571], [9.71, 8.254, 11.47], [9.277, 5.455, 11.735], [5.827, 6.986, 11.05], [9.468, 6.788, 10.839], [6.465, 2.39, 7.352], [8.449, 2.763, 11.744], [0.335, 6.529, 9.951], [5.648, 6.794, 12.738], [6.484, 4.525, 20.003], [8.276, 0.747, 19.555], [4.748, 0.507, 21.647], [8.24, 1.769, 23.226], [8.464, 2.011, 17.96], [3.002, 8.752, 17.788], [2.824, 3.437, 18.189], [6.486, 2.92, 23.655], [1.48, 7.324, 17.846], [6.185, 8.634, 18.258], [9.986, 4.355, 22.124], [10.02, 1.827, 19.858], [4.747, 5.757, 21.642], [9.993, 0.479, 23.6], [1.237, 0.513, 21.643], [4.742, 7.017, 23.223], [6.582, 2.345, 16.168], [10.461, 6.246, 16.489], [9.996, 8.17, 23.653], [8.243, 8.485, 21.84], [4.745, 8.484, 21.835], [6.319, 9.879, 19.982], [8.243, 4.585, 17.964], [4.741, 1.769, 23.226], [6.533, 1.851, 19.544], [4.991, 5.849, 19.505], [5.571, 5.13, 17.594], [6.674, 3.205, 17.919], [6.509, 7.22, 16.874], [1.238, 1.77, 23.225], [9.554, 7.125, 19.009], [1.237, 3.237, 21.834], [1.239, 7.02, 23.22], [1.364, 9.978, 17.879], [4.628, 10.194, 17.803], [9.97, 3.371, 18.361], [6.497, 0.479, 23.598], [4.74, 3.231, 21.831], [2.99, 5.728, 23.586], [9.993, 9.607, 22.127], [8.236, 5.763, 21.643], [2.989, 4.35, 22.121], [8.238, 3.236, 21.836], [1.232, 5.76, 21.64], [4.632, 2.35, 17.952], [2.944, 1.956, 19.792], [3.384, 4.661, 19.711], [10.242, 8.693, 18.116], [1.136, 4.882, 18.071], [2.99, 8.167, 23.652], [3.01, 9.873, 19.909], [4.668, 0.876, 19.554], [9.776, 4.45, 20.04], [6.491, 5.728, 23.599], [6.692, 7.136, 19.58], [6.49, 8.169, 23.657], [5.267, 0.951, 16.088], [6.496, 9.603, 22.129], [8.248, 0.512, 21.645], [1.286, 0.766, 19.525], [8.272, 5.813, 19.563], [6.489, 4.354, 22.126], [6.913, 10.018, 16.614], [9.988, 2.921, 23.653], [2.99, 0.478, 23.594], [8.242, 7.017, 23.227], [2.989, 2.919, 23.651], [9.956, 3.948, 16.082], [10.151, 9.804, 19.898], [1.242, 8.487, 21.829], [9.987, 5.729, 23.596], [2.993, 9.603, 22.126], [0.187, 2.532, 14.856], [9.681, 5.315, 15.782], [3.731, 8.371, 15.979], [7.486, 5.566, 14.336], [0.891, 6.079, 17.498], [3.064, 3.819, 13.871], [4.35, 7.63, 18.733], [5.262, 10.127, 14.619], [4.912, 5.38, 12.929], [1.183, 2.258, 17.994], [2.974, 3.903, 16.245], [0.865, 1.094, 13.711], [3.328, 8.166, 10.652], [3.818, 1.969, 15.184], [8.23, 9.483, 18.362], [6.232, 5.924, 16.571], [8.808, 5.814, 14.923], [3.326, 3.233, 15.124], [8.183, 9.716, 16.906]]}, "structure_after_r2SCAN": {"cell_angstrom": [10.5, 10.5, 29.0], "elements": "O O Si O O O O Si Si O O Si O O O Si O O Si Si Si O O Si O O O Si O O Si Si O O O O O Si Si O O O Si Si O O Si O O Si O O O O O O O O O Si O Si Si O O O O Si Si O O Si O Hf O Hf O Hf Hf O O Hf Hf O O O O Hf O O O O O O O Hf O Hf O Hf O Hf O O Hf O O Hf O O O Hf O Hf O O O O O Hf O O O Hf O O O O Hf Hf O Hf Hf Hf O O O Hf O O O O O Hf Hg B O B B O O O O O O O Hg O O B O B B", "tags": "0111010001010011100100100000110011000100101011101110101000011010111101111122111211212222112221121111121221112222222211111211121212211212222112221111111111111111111", "positions_angstrom": [[2.293, 9.936, 7.319], [7.751, 0.584, 10.165], [4.515, 9.232, 14.334], [3.217, 4.718, 11.164], [10.026, 10.475, 7.524], [7.328, 6.818, 13.187], [7.614, 9.796, 6.215], [3.198, 8.731, 6.725], [0.568, 2.601, 8.792], [3.022, 1.139, 12.076], [9.346, 1.275, 5.427], [2.129, 0.21, 13.05], [1.461, 1.271, 8.8], [9.196, 4.045, 5.559], [4.964, 2.933, 12.036], [6.828, 6.205, 9.863], [4.916, 8.129, 13.12], [6.15, 9.936, 8.371], [1.002, 10.329, 8.219], [8.134, 4.315, 11.82], [3.392, 6.002, 7.601], [3.493, 7.612, 7.877], [7.693, 4.46, 13.327], [0.441, 7.893, 5.924], [5.853, 1.203, 6.409], [0.282, 7.858, 7.566], [1.754, 5.787, 7.667], [6.083, 5.442, 6.866], [8.25, 6.994, 9.867], [5.154, 0.48, 10.715], [0.398, 6.431, 8.376], [9.341, 2.633, 6.348], [7.088, 4.759, 10.589], [3.63, 2.462, 9.891], [2.081, 8.043, 5.652], [0.166, 2.857, 7.25], [4.703, 9.292, 6.243], [3.035, 3.947, 9.748], [6.062, 10.117, 6.754], [10.09, 9.16, 5.343], [9.843, 9.749, 15.952], [6.029, 2.026, 8.87], [4.11, 4.273, 12.473], [9.2, 10.286, 6.119], [0.77, 9.433, 9.571], [1.452, 3.8, 9.409], [0.183, 9.532, 11.086], [9.614, 5.577, 7.781], [9.932, 0.43, 11.366], [4.225, 1.738, 11.217], [9.71, 2.369, 9.594], [6.267, 6.156, 8.309], [6.884, 5.541, 15.219], [4.55, 5.86, 6.4], [1.52, 9.547, 12.016], [10.116, 6.56, 5.413], [7.469, 5.895, 6.093], [5.995, 3.833, 6.87], [8.076, 2.392, 7.328], [6.278, 0.579, 9.543], [3.028, 9.752, 13.945], [9.087, 5.544, 6.204], [8.937, 1.533, 10.73], [3.85, 4.76, 8.571], [9.83, 8.222, 11.517], [9.401, 5.358, 11.589], [5.832, 7.044, 10.902], [9.541, 6.777, 10.84], [6.465, 2.39, 7.352], [8.438, 2.714, 11.695], [0.409, 6.562, 9.943], [5.856, 6.87, 12.594], [7.051, 4.861, 19.679], [8.836, 1.081, 19.228], [5.316, 0.834, 21.319], [8.808, 2.096, 22.898], [9.007, 2.343, 17.614], [3.492, 9.055, 17.595], [3.379, 3.774, 17.944], [7.054, 3.247, 23.327], [1.942, 7.664, 17.396], [6.711, 8.958, 17.962], [10.555, 4.681, 21.796], [10.562, 2.173, 19.524], [5.316, 6.084, 21.314], [10.562, 0.805, 23.272], [1.805, 0.839, 21.315], [5.31, 7.343, 22.895], [7.045, 2.637, 15.847], [10.933, 6.497, 16.037], [10.564, 8.496, 23.325], [8.812, 8.812, 21.512], [5.313, 8.81, 21.507], [6.875, 10.201, 19.648], [8.764, 4.922, 17.624], [5.309, 2.096, 22.898], [7.082, 2.174, 19.211], [5.532, 6.195, 19.248], [6.025, 5.426, 17.366], [7.208, 3.519, 17.61], [6.987, 7.499, 16.595], [1.806, 2.096, 22.897], [10.022, 7.478, 18.522], [1.805, 3.563, 21.506], [1.808, 7.347, 22.892], [1.886, 10.317, 17.556], [5.159, 10.5, 17.504], [10.518, 3.713, 18.037], [7.065, 0.806, 23.27], [5.308, 3.558, 21.503], [3.558, 6.054, 23.257], [10.561, 9.933, 21.799], [8.804, 6.089, 21.315], [3.557, 4.677, 21.793], [8.806, 3.562, 21.508], [1.8, 6.087, 21.312], [5.167, 2.646, 17.646], [3.486, 2.271, 19.486], [3.911, 4.996, 19.444], [10.724, 9.071, 17.714], [1.656, 5.235, 17.684], [3.559, 8.494, 23.323], [3.549, 10.176, 19.568], [5.218, 1.202, 19.249], [10.345, 4.812, 19.695], [7.059, 6.054, 23.271], [7.235, 7.474, 19.263], [7.059, 8.496, 23.329], [5.737, 1.241, 15.821], [7.064, 9.929, 21.801], [8.816, 0.838, 21.317], [1.812, 1.104, 19.201], [8.823, 6.145, 19.23], [7.057, 4.681, 21.798], [7.382, 10.308, 16.154], [10.556, 3.248, 23.325], [3.559, 0.804, 23.266], [8.81, 7.344, 22.899], [3.558, 3.245, 23.323], [10.437, 4.191, 15.772], [10.656, 10.134, 19.539], [1.811, 8.813, 21.501], [10.555, 6.055, 23.267], [3.562, 9.929, 21.798], [0.433, 2.616, 14.678], [10.118, 5.541, 15.425], [4.29, 8.614, 15.799], [7.808, 5.675, 14.125], [1.371, 6.403, 17.061], [3.156, 3.894, 13.706], [4.88, 7.96, 18.49], [5.526, 10.457, 14.258], [5.012, 5.526, 12.866], [1.739, 2.604, 17.676], [3.574, 4.266, 16.004], [0.933, 0.967, 13.744], [3.466, 8.356, 11.106], [4.112, 2.165, 15.047], [8.725, 9.902, 17.938], [6.649, 6.213, 16.358], [9.17, 5.941, 14.575], [3.647, 3.439, 14.952], [8.66, 10.07, 16.479]]}, "run_times": ["melt and quench of 2 cells with the learned potential PET-MAD, 64 runs (163 atoms): 2,008 to 6,392 s each on 4 vCPUs (AMD EPYC, Intel Xeon).", "r²SCAN relaxation, 120 runs (163 atoms): 135 to 1,587 s each on 16 vCPUs (AMD EPYC, Intel Xeon).", "HSE06 single point, 3 runs (163 atoms): 745 to 1,022 s each on 16 vCPUs (Intel Xeon)."]}